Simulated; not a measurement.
{"formula": "Ta4MnGe", "space_group": "P4/mcc", "property": "electric field gradients and quadrupole couplings", "method": {"name": "r²SCAN", "program": "dft", "known_error": "In our tests on 74 crystals, none a known magnet or with a U, 83 quadrupole couplings lay typically 10% from the measured ones, but small ones can be far off, and in four salts with nearly degenerate d orbitals Fe's Mössbauer splittings were mostly 1.6 to 3 times too large."}, "notes": ["The gradients are for atoms at rest. Vzz is the tensor's principal value of largest size. A coupling is the size of eQVzz/h, for the isotope's tabulated quadrupole moment Q (Stone, IAEA, INDC(NDS)-0833, 2021).", "Spin–orbit coupling is left out, which can move the gradients at and beside Ta. In our tests it moved some heavy elements' by next to nothing, and Bi's in Bi₂Se₃ by over half.", "The gradients are those of the magnetic state, whose order, uneven filling of the orbitals or slight distortion can give a site a gradient or an asymmetry that the structure's symmetry forbids. Where it makes a site's atoms differ, the largest is given. An NQR line leaves out the hyperfine field of that order, which would split it.", "The remaining notes are on the crystal's structure and ground state.", "r²SCAN can give a metal moments that are too large, or that the real one lacks, and can choose the wrong order."], "caution": "Some of these results are doubtful; see the notes after them.", "structure": {"cell": {"a": 6.248, "c": 5.104}, "sites": [["Ta", "8m", 0.1491, 0.3309, 0], ["Mn", "2a", 0, 0, 0.25], ["Ge", "2c", 0.5, 0.5, 0.25]], "relaxed_in": "r²SCAN", "starting_structure": "a calculated one from the Alexandria database"}, "values": {"sites": {"Ta": {"Vzz_1e21_V_per_m2": 13.3, "asymmetry": 0.73, "isotope": "181Ta", "quadrupole_coupling_size_MHz": 1020, "highest_NQR_line_MHz": 206}, "Mn": {"Vzz_1e21_V_per_m2": -1.52, "asymmetry": 0.0, "Vzz_axis": "along c (towards a neighbouring Mn)", "isotope": "55Mn", "quadrupole_coupling_size_MHz": 12.1, "highest_NQR_line_MHz": 3.63}, "Ge": {"Vzz_1e21_V_per_m2": 11.3, "asymmetry": 0.0, "isotope": "73Ge", "quadrupole_coupling_size_MHz": 53.6, "highest_NQR_line_MHz": 8.93}}}, "ground_state": {"method": "r²SCAN", "program": "dft", "energy_above_hull_meV_per_atom": 83, "magnetic_order": "antiferromagnetic"}, "notes_on_the_results": {"notes": ["By Löwdin's projections, Mn's d orbitals hold 5.78 electrons, and dxy + dx²−y² − (dxz + dyz)/2 − dz² is −0.01, with z along the axis of Vzz. These counts move charge from anions to cations, so they compare only between sites with like neighbours, and to about 0.03 electron. A positive imbalance makes Vzz more positive, but uneven p orbitals, which aren't counted, often outweigh it.", "At Ta and Ge, a coarser mesh of k-points may change the gradient by up to a quarter, or by 0.04 × 10²¹ V/m² where it is small."]}, "run_times": {"this_property": ["r²SCAN single point with electric field gradients, 2 runs (24 atoms, spin-polarised): 33 s (250 k-points) and 63 s (450 k-points) on 16 vCPUs (AMD EPYC).", "r²SCAN single point (24 atoms, 216 k-points, spin-polarised): 51 s on 16 vCPUs (AMD EPYC).", "Together these used 39 vCPU-minutes."]}}